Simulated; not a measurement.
{"material": "amorphous Si₈₄B₁₀Ba₆ oxynitride with 68% N", "nominal_atomic_percent": {"B": 4.15, "Ba": 2.49, "N": 39.79, "O": 18.72, "Si": 34.85}, "how_its_cells_were_made": "The learned potential PET-MAD-S 1.6 cooled 6 melts of about 100 atoms (starting temperature 4000 to 4300 K) at 110 to 120 K/ps, with its pressure corrected to DFT's, to 45% of their starting temperature, and then to 300 K in a few ps. VASP, in r²SCAN+rVV10 without spin, then relaxed each glass's atoms and volume at 0 K. Springs kept the hot anions from pairing. So fast a quench leaves more disorder than a real glass has, and the composition may really crystallise or unmix.", "caution": "Some of these results are doubtful; see the notes after them.", "cell": "Number 3 of 6. One cell's values scatter about the glass's.", "atoms_in_the_cell": {"B": 4, "Ba": 3, "N": 40, "O": 19, "Si": 35}, "structure": {"method": "A learned potential's quench, last relaxed in r²SCAN+rVV10 by our DFT code.", "cubic_cell_side_angstrom": 10.863, "positions_angstrom": {"B": [[10.51, 7.88, 0.52], [7.83, 2.46, 1.65], [2.31, 4.5, 9.32], [5.23, 1.16, 6.99]], "Ba": [[7.47, 4.36, 9.48], [1.11, 10.49, 0.91], [10.57, 6.41, 8.33]], "N": [[3.07, 1.77, 9.6], [6.9, 1.47, 1.53], [1.55, 3.74, 8.3], [7.47, 10.17, 5.28], [1.66, 2.92, 5.51], [9.79, 9.66, 4.55], [9.67, 8.42, 1.35], [5.45, 8.48, 1.25], [3.06, 9.2, 2.31], [3.08, 4.31, 3.23], [0.58, 0.96, 8.6], [7.48, 9.28, 10.56], [4.57, 4.01, 5.17], [7.77, 7.37, 4.57], [10.35, 3.96, 6.23], [8.86, 4.88, 4.02], [8.01, 0.04, 7.8], [7.69, 9.57, 2.6], [4.59, 6.65, 2.96], [5.18, 2.45, 7.7], [0.25, 4.43, 1.85], [3.71, 8.28, 7.34], [9.71, 1.34, 5.93], [5.41, 1.46, 5.57], [3.15, 7.08, 9.97], [1.55, 5.03, 10.42], [6.66, 8.26, 7.05], [2.12, 6.56, 1.84], [7.55, 3.1, 6.25], [8.69, 3.41, 1.64], [5.28, 10.61, 7.3], [4.9, 10.74, 0.49], [3.77, 4.48, 9.29], [7.41, 6.84, 1.9], [4.98, 8.82, 9.35], [5.38, 10.82, 3.13], [9.0, 2.48, 8.6], [8.18, 5.71, 6.83], [0.31, 2.54, 10.49], [0.64, 7.67, 10.54]], "O": [[5.34, 2.73, 10.53], [5.46, 6.33, 8.56], [0.3, 7.52, 5.6], [0.86, 5.52, 4.03], [0.37, 9.56, 7.12], [3.38, 1.64, 3.92], [9.73, 4.97, 10.27], [2.62, 7.38, 4.43], [9.41, 0.3, 10.24], [5.35, 5.89, 0.32], [6.78, 0.86, 9.83], [6.31, 4.99, 3.51], [9.14, 8.23, 6.81], [3.89, 10.06, 5.06], [10.45, 2.67, 3.7], [1.78, 5.62, 6.45], [2.62, 10.86, 7.05], [8.19, 1.07, 3.64], [2.07, 9.57, 9.21]], "Si": [[7.03, 0.27, 2.79], [10.1, 1.62, 9.49], [7.65, 6.01, 3.44], [1.56, 2.23, 9.23], [3.31, 8.52, 9.06], [8.9, 0.27, 4.9], [4.65, 5.06, 3.72], [4.44, 5.94, 9.82], [3.1, 3.13, 4.53], [10.37, 8.87, 5.95], [1.37, 10.5, 7.98], [0.09, 4.2, 0.12], [9.76, 3.92, 2.84], [4.57, 9.82, 1.96], [4.3, 2.8, 9.2], [1.45, 6.53, 5.12], [1.18, 4.09, 6.69], [5.33, 7.86, 7.96], [3.86, 9.87, 6.66], [1.86, 6.62, 0.15], [5.69, 6.86, 1.64], [5.77, 3.06, 6.09], [4.52, 0.57, 4.42], [7.99, 10.67, 9.56], [7.88, 7.26, 6.32], [6.86, 9.99, 6.86], [8.7, 4.46, 5.82], [3.1, 7.6, 2.85], [1.62, 5.11, 2.63], [5.75, 9.35, 10.7], [8.5, 1.77, 7.2], [8.01, 8.49, 1.3], [10.78, 2.58, 5.28], [8.11, 8.99, 4.15], [5.82, 1.27, 0.2]]}}, "density": {"method": "The volume that VASP's r²SCAN+rVV10 gave after the learned potential's quench.", "known_error": "It was 4% from the measured density (root mean square) in 45 oxide glasses and dense films.", "g_per_cm3": 2.98}, "thermal_conductivity": {"method": "Calculated by the harmonic theory of Allen and Feldman, in r²SCAN+rVV10 without spin, by our plane-wave PAW DFT code. That relaxed the cell's atoms again at its volume, to 0.003 eV/Å, and found its force constants by perturbation theory, at 500 eV and Γ. They were interpolated to 4×4×4 wavevectors, with the long-ranged forces of the Born charges. A mode's diffusivity sums its couplings to the others by the heat flux, and we gave that sum's delta function a Gaussian's standard deviation of 1.7 meV, which is four spacings of the lower half of the modes. The modes have Bose–Einstein statistics, and the structure is frozen at every temperature. Anharmonicity, the long free paths of sound waves, any electrons' heat and a film's interfaces are left out.", "known_error": "It usually reads low, and it failed its check on films. For about 55 bulk oxide glasses at room temperature, it gave a median 0.8 of the measured value, and 0.65 to 1.1 for eight in ten. About a quarter of those were measured as diffusivities, which we multiplied by our own heat capacities. For 19 oxide and nitride films the median was 0.8 too, but that range was 0.5 to 1.6, and it predicted the changes between one laboratory's films no better than assuming none. In–Zn and In–Ga–Zn oxides read 0.45 to 0.75, and no oxide of Hf or Zr could be checked. Other temperatures are nearly unchecked, and the cold values can be much lower still, as Si₃N₄'s was at 100 K.", "at_300_k_w_per_m_k": 0.996, "along_x_y_and_z_at_300_k_w_per_m_k": [1.05, 1.01, 0.929], "by_temperature_w_per_m_k": {"100 K": 0.381, "150 K": 0.602, "200 K": 0.772, "250 K": 0.899, "300 K": 0.996, "400 K": 1.13, "500 K": 1.21, "600 K": 1.26}}, "dielectric_response": {"method": "Perturbation theory in r²SCAN+rVV10 by our DFT code, on a shifted 2×2×2 mesh, with the ions' part from the harmonic modes at Γ. One soft mode can dominate that part in a cell.", "known_error": "These weren't themselves checked against measurements. In 356 oxide cells both constants were a median 2% above those of a method in VASP, whose static constant erred by about 25% against measured oxides. That one was 1.6 to 1.8 times too high for five of nine films with much La or Zr, and only 0.4 to 0.6 of the four highest measured constants, those of Nb₂O₅, SrTa₂O₆, LaLuO₃ and a bismuth borate.", "electronic_dielectric_constant": 3.36, "static_dielectric_constant": 7.94, "mean_born_charges_e": {"B": 1.75, "Ba": 2.73, "N": -2.26, "O": -1.91, "Si": 3.19}}, "notes_on_the_results": {"caution": ["In this cell, as last relaxed in r²SCAN+rVV10 by our DFT code, boron has only two neighbours within 2 Å at 2 of 4 sites. The learned potential's fast quench often leaves such atoms, which a real glass needn't have. In r²SCAN+rVV10, cells with them typically have a harmonic mode at 1,800 to 2,100 cm⁻¹, which cells without them lack."]}, "run_times": ["r²SCAN+rVV10 relaxation, perturbation theory with a field and Allen–Feldman sums in our DFT code (101 atoms): 396 s on 16 vCPUs (AMD EPYC)."]}